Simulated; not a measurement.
{"formula": "Ba2Pd4BiSb3", "space_group": "P-4m2", "property": "relaxed structure and formation energy", "method": {"name": "r²SCAN+rVV10", "program": "our DFT code"}, "notes": ["A learned potential took the relaxation's first steps, and DFT finished it. No distortion of lower symmetry was looked for, except any that an order of spins or orbitals brings, so the crystal may be unstable against one.", "The values with spin–orbit coupling rest on a further run, with no atom moved. All the others leave it out. In our tests on six compounds, our DFT code and VASP differed by 0.01 eV per atom on average in the coupling's effect on the formation energy.", "The hull is built from a list of measured and predicted phases of these elements, in the same method. Most of those were relaxed by a learned potential and then loosely by DFT, which in a few left the potential's cell as it was.", "In our tests the cohesive energies of 22 transition metals missed by 0.4 eV per atom on average, and a compound carries its elements' errors in proportion.", "Without spin–orbit coupling, which lowers free atoms of Tl, Pb, Bi and Po, the cohesive energy is too high.", "The states at the Fermi level are averaged over about 0.1 eV.", "A label such as Pd1 counts that element's sites, in the structure's order.", "Our list of phases has no other structure of this formula, so none was compared."], "values": {"formation_energy_eV_per_atom": -0.838, "energy_above_hull_meV_per_atom": 2, "cohesive_energy_eV_per_atom": 4.15, "band_gap_eV": 0.0, "states_at_fermi_level_per_eV_per_atom": 0.46, "unenhanced_sommerfeld_coefficient_mJ_per_K2_per_mol_of_atoms": 1.09, "density_g_per_cm3": 8.6, "volume_Å3_per_atom": 24.61, "magnetic_order": "none", "formation_energy_with_spin_orbit_eV_per_atom": -0.826, "band_gap_with_spin_orbit_eV": 0.0, "states_at_fermi_level_with_spin_orbit_per_eV_per_atom": 0.47, "dimensions_of_bonding": 3, "is_polar": false, "nearest_neighbours_Å": {"Pd–Sb": 2.69, "Pd–Bi": 2.77, "Ba–Pd": 3.54}, "neighbours": {"Ba": "8 Pd (4 at 3.54 and 4 at 3.65 Å), 6 Sb (4 at 3.62 and 2 at 3.67 Å) and 2 Bi at 3.67 Å [1 more Sb at 3.90 Å]", "Pd1 and Pd2": "4 Sb at 2.72 Å, 4 Pd at 3.38 Å and 4 Ba at 3.54 Å", "Pd3": "3 Sb (1 at 2.69 and 2 at 2.77 Å), 2 Bi at 2.77 Å and 4 Ba at 3.65 Å", "Bi": "4 Pd at 2.77 Å, 4 Sb at 3.38 Å and 4 Ba at 3.67 Å [distorted cuboctahedron]", "Sb1": "4 Pd at 2.77 Å, 4 Bi at 3.38 Å and 4 Ba at 3.67 Å [distorted cuboctahedron]", "Sb2": "5 Pd (1 at 2.69 and 4 at 2.72 Å) and 4 Ba at 3.62 Å [1 more Ba at 3.90 Å]"}, "lowest_mixture_of_other_formulas": [{"formula": "BaPd2Sb2", "space_group": "P4/nmm", "share_of_atoms": 0.5, "formation_energy_eV_per_atom": -0.873, "structure_is_from": "the Materials Project"}, {"formula": "BaPd2BiSb", "space_group": "P2_1/m", "share_of_atoms": 0.5, "formation_energy_eV_per_atom": -0.807, "structure_is_from": "OQMD"}], "energy_above_that_mixture_meV_per_atom": 2}, "structure": {"cell": {"a": 4.776, "c": 10.785}, "sites": [["Ba", "2g", 0, 0.5, 0.2417], ["Pd", "1a", 0, 0, 0], ["Pd", "1b", 0.5, 0.5, 0], ["Pd", "2g", 0, 0.5, 0.6308], ["Bi", "1c", 0.5, 0.5, 0.5], ["Sb", "1d", 0, 0, 0.5], ["Sb", "2g", 0, 0.5, 0.8799]], "relaxed_in": "r²SCAN+rVV10", "before_relaxation": {"source": "a calculated one from the Alexandria database", "space_group": "P-4m2", "cell": {"a": 4.824, "c": 10.964}, "sites": [["Ba", "2g", 0, 0.5, 0.2396], ["Pd", "1a", 0, 0, 0], ["Pd", "1b", 0.5, 0.5, 0], ["Pd", "2g", 0, 0.5, 0.6314], ["Bi", "1c", 0.5, 0.5, 0.5], ["Sb", "1d", 0, 0, 0.5], ["Sb", "2g", 0, 0.5, 0.8794]]}}, "notes_on_the_results": {"notes": ["The formation energy is relative to bcc Ba, fcc Pd (ferromagnetic in r²SCAN+rVV10, unlike the real metal; the moments lower that metal by about 10 meV per Pd atom), rhombohedral Bi and rhombohedral Sb.", "The relaxed crystal is itself among the listed phases, one from Alexandria.", "No lower state came from starting with parallel spins."], "on_the_method": {"known_error": "On compounds with a large volume per atom in our tests, it missed measured formation enthalpies by 0.06 eV per atom and volumes by 1.7% on average. Its competing phases and elements may have used any of our builds. Put on one zero, their energies agreed within 0.13 meV per atom in nine of ten, but about one magnetic run in fifty ended in another state."}}, "run_times": {"relaxation_and_ground_state": ["The learned potential PET-MAD, first guess at the structure, which DFT may not use (10 atoms): 13 s on 4 vCPUs (AMD EPYC).", "Our DFT code, r²SCAN+rVV10 single point, 5 runs (10 atoms): from 11 s (128 k-points, light settings) to 31 s (384 k-points) on 4 vCPUs (AMD EPYC), summing to 85 s.", "Our DFT code, r²SCAN+rVV10 relaxation (10 atoms, 144 k-points, 5 steps): 13 s on 16 vCPUs (AMD EPYC).", "Our DFT code, r²SCAN+rVV10 single point with band energies (10 atoms, 192 k-points, bands at 101 k-points): 15 s on 16 vCPUs (AMD EPYC).", "Our DFT code, r²SCAN+rVV10 single point with density of states (10 atoms, 72 k-points, 576-point k-mesh for the density of states): 16 s on 16 vCPUs (AMD EPYC).", "Our DFT code, r²SCAN+rVV10+SOC single point with density of states (10 atoms, 72 k-points, 576-point k-mesh for the density of states): 41 s on 16 vCPUs (AMD EPYC).", "Together these used 29 vCPU-minutes."]}}